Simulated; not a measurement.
{"formula": "MnPtIrO6", "space_group": "P-31c", "property": "magnetocrystalline anisotropy and orbital moments", "method": {"name": "r²SCAN with spin–orbit coupling, by second variation with a local stand-in for r²SCAN's exchange–correlation kernel in the spins' response", "program": "dft", "known_error": "On 20 ferromagnetic metals in our tests, given their measured structures and orders, it had the measured easy direction for 15 and the anisotropy constant within a factor of two for 10, but another order can reverse its sign."}, "notes": ["The finest k-mesh has 2,560 points, with 115 empty bands and a smearing of 0.1 eV.", "In the calculated order, spins are opposed in all of the Ir–Mn pairs at 3.68 Å and in none of the Mn–Mn pairs at 4.38 Å. The real crystal's pattern can be another.", "The remaining notes are on the crystal's structure and ground state.", "The magnetic orders were compared without spin–orbit coupling, which is strong on Ir, and can change which is lowest.", "r²SCAN+U can choose the wrong magnetic order, or give one to a crystal that really has none."], "caution": "The crystal's structure or ground state is in some doubt; see the notes after the results.", "structure": {"cell": {"a": 5.12, "c": 8.762}, "sites": [["Mn", "2b", 0, 0, 0], ["Pt", "2c", "1/3", "2/3", 0.25], ["Ir", "2d", "2/3", "1/3", 0.25], ["O", "12i", 0.0072, 0.3537, 0.629]], "relaxed_in": "r²SCAN+U (U = 1.7 eV on Mn)", "starting_structure": "a calculated one from the Alexandria database"}, "values": {"anisotropy_constant_MJ_per_m3": null}, "ground_state": {"method": "r²SCAN+U", "program": "dft", "energy_above_hull_meV_per_atom": 127, "magnetic_order": "ferrimagnetic"}, "notes_on_the_results": {"notes": ["None of the figures below is given as a value, since it is an oxide or a halide that comes out as a metal, which is often false and then spoils the anisotropy.", "Spin–orbit coupling is added to the collinear state by second variation. In r²SCAN the spin moments within atomic spheres are Mn 3.76, Pt −0.07, Ir −0.80, O −0.15 μB. This calculation leaves out the U, so its moments and gap differ from the ground state's. The net spin moment gives μ₀M = 0.23 T. The magnetic atoms are taken to be those of Mn and Ir.", "The easy axis comes out as c. Spins at right angles to it, along [1 −1 0], cost 1869.67 meV per magnetic atom more, so K = 6024.18 MJ/m³, to within about 2.32 from the k-points and their smearing.", "Orbital moments within atomic spheres, in second variation, with the spins along c and then along [1 −1 0], and positive where parallel to the atom's spin: Mn 0.005 and 0.004; Pt 0.043 and 0.040; Ir 0.070 and 0.034; O 0.014 and 0.014 μB.", "The remaining notes are on the crystal's structure and ground state.", "The crystal comes out as a metal with its U, which suits insulators: a U favours moments, and an order of charges or orbitals that would open a gap can be missed."]}, "run_times": {"this_property": ["r²SCAN single point with force-theorem magnetic anisotropy, 2 runs (18 atoms, 320 k-points, spin-polarised): 29 s and 2.8 min (2,560-point k-mesh for the non-self-consistent bands) on 16 vCPUs.", "pymatgen, Ewald sums of magnetic dipoles: 1 s on 4 vCPUs (Intel Xeon).", "Together these used 53 vCPU-minutes."]}}